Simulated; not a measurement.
{"formula": "NiAuO2", "space_group": "R-3m", "property": "orbital make-up of the electronic states", "method": {"name": "r²SCAN+U (U = 2.4 eV on Ni), with Löwdin's projections of the states", "program": "our DFT code", "known_error": "In our tests on eleven compounds of Cr to Ni, VASP's U, which acts on other orbitals than our DFT code's, gave the d states 1 to 9 points more of the valence edge, in one made the lowest empty state another band's, and moved the d states' centre up by up to 0.4 eV and the anion's p down by up to 0.6 in the five where those were compared, while another choice of orbitals often changes a share by 10 to 60% of itself."}, "notes": ["Our DFT code projects the states on free atoms' orbitals, made orthogonal by Löwdin's method, and our own script averages over energy, so counts and shares are approximate.", "A shell's centre is the mean energy of the middle 80% of its filled states, over all its element's atoms, and its marks are the means around their 10% and 90% points. Its count includes its share of the bonds, so a formally empty shell has one too.", "What a shell has below the lowest energy that is counted, as in the 2s bands of N, O and F, is left out, so its count can be short.", "Energies are from the Fermi level, and states are counted down to −12 eV. A shell may have gaps between its marks, so its centre is a mean and needn't be a level. Weight in a distant band can pull a mark far out, and the centre too.", "The U lowers the filled states of the shell that it acts on and raises the empty ones, so these figures depend on its size.", "Densities of states are of both spins, and are converged to about 5%, except beside narrow peaks and in dips. Those at the Fermi level are averaged over about 0.1 eV, so beside a steep edge they take in its tail.", "The rest of the states lies in shells that aren't named, such as most elements' outer s, or in no orbital, as between the atoms. Most metals' empty p shells aren't projected on, so their neighbours' counts and shares take in part of that weight.", "These states are calculated without spin–orbit coupling, which would split Au 5d.", "The remaining notes are on the crystal's structure and ground state.", "r²SCAN+U can choose the wrong magnetic order, or give one to a crystal that really has none."], "caution": "The crystal's structure or ground state is in some doubt; see the notes after the results.", "values": {"filled_shells": {"Ni 3d": {"electrons_per_atom": 8.1, "centre_eV": -3.29, "lower_mark_eV": -6.1, "upper_mark_eV": -1.5}, "Au 5d": {"electrons_per_atom": 9.3, "centre_eV": -3.92, "lower_mark_eV": -6.2, "upper_mark_eV": -1.7}, "O 2p": {"electrons_per_atom": 5.0, "centre_eV": -4.13, "lower_mark_eV": -7.0, "upper_mark_eV": -1.2}}, "states_at_the_fermi_level_per_eV_per_atom": 0.55, "mean_states_per_eV_per_atom_in_ranges_from_the_fermi_level": {"−1.5 to 0 eV": 0.5, "−0.3 to 0 eV": 0.51, "0 to 0.3 eV": 0.42, "0 to 1.5 eV": 0.17}, "shares_at_the_fermi_level_percent": {"O 2p": 45, "Au 5d": 27, "Ni 3d": 17, "the rest": 10}, "states_at_the_fermi_level_per_eV_per_atom_of_its_element": {"Ni 3d": 0.38, "Au 5d": 0.6, "O 2p": 0.5}}, "structure": {"cell": {"a": 2.98, "c": 18.051}, "sites": [["Ni", "3a", 0, 0, 0], ["Au", "3b", 0, 0, 0.5], ["O", "6c", 0, 0, 0.3892]], "relaxed_in": "r²SCAN+U (U = 2.4 eV on Ni)", "starting_structure": "a calculated one from the Materials Project"}, "ground_state": {"method": "r²SCAN+U", "program": "our DFT code", "energy_above_hull_meV_per_atom": 0, "magnetic_order": "ferromagnetic", "kind_of_order_is_decided_in_this_method": false}, "notes_on_the_results": {"notes": ["Within 1.5 eV of the Fermi level the density of states, per eV and atom and averaged over about 0.1 eV, is highest (0.88) at the lower end of that range. Within 1.5 eV of the Fermi level it is lowest (0.000) at the upper end of that range.", "The remaining notes are on the crystal's structure and ground state.", "The magnetic order is undecided, since the lowest states are too close to rank with confidence.", "The electrons with a U may settle in several states, and this is the lowest that a search found in this cell.", "The crystal comes out as a metal with its U, which suits insulators: a U favours moments, and an order of charges or orbitals that would open a gap can be missed."]}, "run_times": {"this_property": ["Our DFT code, r²SCAN+U single point with density of states (4 atoms, 14×14×14 k-mesh, 26×26×26 k-mesh for the density of states, spin-polarised): 32 s on 16 vCPUs (AMD EPYC)."]}}